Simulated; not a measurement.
{"formula": "GaIrS", "space_group": "Pmn2_1", "property": "Raman spectrum", "method": {"name": "harmonic modes at Γ, from force constants, Born charges and Raman tensors by perturbation theory in r²SCAN, with Placzek's formula for a powder's areas at 532 nm and 300 K, off resonance", "program": "The DFT code, with our own scripts for the modes, their symmetries and their areas", "known_error": "In our tests on 40 insulators, half of 110 measured Raman lines were met within 1.4%, and nine in ten within 7%; the line of largest area was the one that is measured strongest in 8 of 10 crystals (whose spectra we took from memory), and no efficiency was set against a measured one."}, "notes": ["Strongest means of largest area. Widths aren't calculated, and a narrow line may stand taller.", "Only a few kinds of bond are examined in naming a mode's motion, so it may also stretch others.", "Polar modes are given at their transverse frequencies, with only the Raman area that is scattered within about 15 cm⁻¹ of those. Their longitudinal and oblique waves scatter at other frequencies, and are left out of the lines, the total and the shares.", "Stability away from Γ wasn't calculated.", "The values leave out spin–orbit coupling.", "The remaining notes are on the crystal's structure and ground state.", "With spin–orbit coupling a gap in r²SCAN is usually too narrow, so it needn't be nearer the real one than the gap without."], "caution": "Some of these results are doubtful; see the notes after them.", "values": {"lines_allowed_by_symmetry": 15, "strongest_line_cm-1": 380, "strongest_line_percent_of_area": 28, "strongest_line_efficiency_1e-9_per_cm_per_sr": 20000, "total_efficiency_1e-9_per_cm_per_sr": 70000, "lines": [{"frequency_cm-1": 97, "symmetry": "A2", "area_percent_of_strongest": 28, "kinetic_energy_and_motion": "Ga 99%"}, {"frequency_cm-1": 112, "symmetry": "A2", "area_percent_of_strongest": 7, "kinetic_energy_and_motion": "Ir 92%"}, {"frequency_cm-1": 112, "symmetry": "B1", "area_percent_of_strongest": 13, "kinetic_energy_and_motion": "Ga 76%, Ir 22%"}, {"frequency_cm-1": 124, "symmetry": "A1", "area_percent_of_strongest": 38, "kinetic_energy_and_motion": "Ir 59%, Ga 34%"}, {"frequency_cm-1": 126, "symmetry": "B2", "area_percent_of_strongest": 15, "kinetic_energy_and_motion": "Ir 78%, Ga 21%"}, {"frequency_cm-1": 166, "symmetry": "A1", "area_percent_of_strongest": 38, "kinetic_energy_and_motion": "Ga 53%, Ir 46%"}, {"frequency_cm-1": 178, "symmetry": "B2", "area_percent_of_strongest": 8, "kinetic_energy_and_motion": "Ga 64%, Ir 32%"}, {"frequency_cm-1": 250, "symmetry": "A1", "area_percent_of_strongest": 33, "kinetic_energy_and_motion": "Ga 86%"}, {"frequency_cm-1": 268, "symmetry": "B2", "area_percent_of_strongest": 18, "kinetic_energy_and_motion": "Ga 80%, Ir 15%"}, {"frequency_cm-1": 290, "symmetry": "A1", "area_percent_of_strongest": 28, "kinetic_energy_and_motion": "S 89%; stretches Ir–S"}, {"frequency_cm-1": 326, "symmetry": "A2", "area_percent_of_strongest": 3, "kinetic_energy_and_motion": "S 92%; stretches Ir–S"}, {"frequency_cm-1": 331, "symmetry": "B1", "area_percent_of_strongest": "<1", "kinetic_energy_and_motion": "S 87%; stretches Ir–S"}, {"frequency_cm-1": 342, "symmetry": "B2", "area_percent_of_strongest": "<1", "kinetic_energy_and_motion": "S 90%"}, {"frequency_cm-1": 380, "symmetry": "A1", "area_percent_of_strongest": 100, "kinetic_energy_and_motion": "S 91%; stretches Ir–S"}, {"frequency_cm-1": 419, "symmetry": "B2", "area_percent_of_strongest": 26, "kinetic_energy_and_motion": "S 91%; stretches Ir–S"}], "optical_modes_by_where_symmetry_allows_them": {"Raman": "3A2", "Raman and infrared": "5A1 + 2B1 + 5B2"}, "mean_electronic_permittivity": 17.12}, "structure": {"cell": {"a": 2.924, "b": 5.437, "c": 6.151}, "sites": [["Ga", "2a", 0, 0.0778, 0], ["Ir", "2a", 0, 0.2789, 0.3561], ["S", "2a", 0, 0.4225, 0.7376]], "relaxed_in": "r²SCAN", "starting_structure": "a calculated one from the Alexandria database"}, "ground_state": {"method": "r²SCAN", "program": "dft", "energy_above_hull_meV_per_atom": 64, "magnetic_order": "none"}, "notes_on_the_results": {"notes": ["In the vibration at 380 cm⁻¹, with the largest move of an atom taken as 0.1 Å, the first-order changes of length include −0.06 to +0.09 Å for Ir–S (2.30 to 2.47 Å long, and changing most at 2.30) and −0.06 Å for Ga–S (2.47 Å long).", "With a least direct gap of only 1.08 eV in r²SCAN, the Raman strengths are rough, and in our test a gap of 1.2 eV gave ZnO the wrong strongest line. They grow fast as a gap narrows, so any error in the gap shows in them, and a laser of 2.33 eV that is near the real gap, or above it, gives other strengths, by resonance.", "The remaining notes are on the crystal's structure and ground state.", "At its size, the gap in r²SCAN is typically 20 to 40% too narrow, by our tests, and can be under half the real one."]}, "run_times": {"this_property": ["r²SCAN DFPT Γ-point phonons, permittivity and Born charges with their ground state (6 atoms, 240 k-points, further k-points of its own for the field's response): 36 s on 16 vCPUs (Intel Xeon).", "r²SCAN DFPT Raman tensors and χ⁽²⁾ with their ground state (6 atoms, 160 k-points, 546-point k-mesh for the density and further k-points of its own for the field's response): 2.6 min on 16 vCPUs (Intel Xeon).", "Together these used 51 vCPU-minutes."]}}